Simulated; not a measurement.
{"formula": "CuNiFe4O8", "space_group": "C2/m", "property": "Bader charges", "method": {"name": "r²SCAN+U (U = 3 eV on Cu, 2.4 eV on Ni and 2.5 eV on Fe), with Bader's analysis of the density", "program": "our DFT code", "known_error": "In our tests on over 100 crystals, our DFT code's and VASP's mean charges of an element differed by 0.01 e in the median, and by about 0.3 e at most, in perchlorates, where our DFT code's match a calculation with all the electrons."}, "notes": ["Sites are numbered by element in the order of the structure's list, and are given only where an element's atoms differ by 0.05 e or more.", "A Bader charge is not an oxidation state: in a salt it's usually smaller, and in an alloy it also counts how the atoms share the space.", "Our own script averages the atoms' charges, and gives any maximum of the density on a bond between two like atoms of a non-metal or metalloid to those atoms.", "The remaining notes are on the crystal's structure and ground state.", "In our tests on ten oxides and oxychlorides of divalent Cu, the gap in r²SCAN with a U missed measured ones by 0.4 eV on average, and was from 1.0 too narrow to 0.4 too wide.", "r²SCAN+U can choose the wrong magnetic order, or give one to a crystal that really has none.", "Where Cu is beyond divalent, the gap and the moments can be false: r²SCAN with a U gave both to LaCuO₃, whose films are paramagnetic metals (Wang et al., arXiv:2504.07369, 2025)."], "values": {"mean_charges_e": {"Cu": 1.22, "Ni": 1.33, "Fe": 1.87, "O": -1.26}, "charges_of_unlike_sites_e": {"Fe1": 1.92, "Fe2": 1.83}, "mean_basin_volumes_Å3": {"Cu": 8.7, "Ni": 8.5, "Fe": 8.4, "O": 12.0}}, "structure": {"cell": {"a": 10.39, "b": 5.876, "c": 5.844, "beta": 124.63}, "sites": [["Cu", "2a", 0, 0, 0], ["Ni", "2c", 0, 0, 0.5], ["Fe", "4e", 0.25, 0.25, 0], ["Fe", "4i", 0.384, 0, 0.6384], ["O", "4i", 0.2455, 0, 0.755], ["O", "4i", 0.2685, 0, 0.2495], ["O", "8j", 0.0121, 0.2363, 0.7708]], "relaxed_in": "r²SCAN+U (U = 3 eV on Cu, 2.4 eV on Ni and 2.5 eV on Fe)", "starting_structure": "a calculated one from the Materials Project"}, "ground_state": {"method": "r²SCAN+U", "program": "our DFT code", "energy_above_hull_meV_per_atom": 15, "magnetic_order": "ferrimagnetic"}, "run_times": {"this_property": ["Our DFT code, r²SCAN+U single point with Bader charges (14 atoms, 300 k-points, spin-polarised): 39 s on 16 vCPUs (AMD EPYC)."]}}